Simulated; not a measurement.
{"formula": "Sr3SbN", "space_group": "Pm-3m", "property": "Seebeck coefficient against doping and temperature", "of": {"carriers": "electrons"}, "method": {"name": "Boltzmann equation at a constant relaxation time, on HSE06's bands with spin–orbit coupling, as our own script fitted them to its levels and r²SCAN's", "program": "The DFT code and BoltzTraP2 26.3.1", "known_error": "In our tests on 16 doped crystals with gaps under 1 eV in r²SCAN, it missed 66 measured coefficients by 20 μV/K in the median, and nine in ten by under 70."}, "notes": ["BoltzTraP2 interpolated the bands from 54 k-points that symmetry leaves distinct, and misses further points near the edges by about 1 meV.", "Each mass is that of one parabolic band with as many electrons and the same conductivity or Seebeck coefficient. Those are of the electrons alone, and count the undoped crystal's own among them.", "While one sign of carrier conducts, the coefficient depends on how the relaxation time changes with energy, and not on its length. The second set of values has scattering in proportion to the density of states, which in doped crystals missed measurements by more, nearly always falling short, and sometimes had the wrong sign.", "The highest power factor is sought among the dopings of 10¹⁷ to 10²¹ per cm³ that give the coefficient the carriers' own sign, and leave the Fermi level within 0.5 eV of the gap.", "Doping only moves the Fermi level in the static crystal's bands, which is crude at 10²¹ per cm³. Phonon drag and polarons are left out, and whether the crystal can be so doped or so heated isn't calculated.", "The remaining notes are on the crystal's structure and ground state.", "Without spin–orbit coupling, a narrow gap in r²SCAN+rVV10 of a compound of Sb, Te, Hg or Tl can be too wide as well as too narrow."], "caution": "Some of these results are doubtful; see the notes after them.", "structure": {"cell": {"a": 5.162}, "sites": [["Sr", "3c", 0, 0.5, 0.5], ["Sb", "1a", 0, 0, 0], ["N", "1b", 0.5, 0.5, 0.5]], "relaxed_in": "r²SCAN+rVV10", "starting_structure": "a calculated one from the Materials Project"}, "values": {"net_doping_per_cm3": [1e+18, 1e+19, 1e+20, 1e+21], "seebeck_coefficient_microvolt_per_K": {"300 K": [-397, -209, -70, null], "600 K": [-494, -299, -128, null], "900 K": [-506, -355, -174, null]}, "seebeck_coefficient_with_scattering_by_density_of_states_microvolt_per_K": {"300 K": [-338, -156, -40, null], "600 K": [-434, -242, -81, null], "900 K": [-451, -294, -118, null]}, "conductivity_over_relaxation_time_1e18_per_ohm_m_s": {"300 K": [0.098, 0.95, 8.2, null], "600 K": [0.087, 0.86, 7.8, null], "900 K": [0.086, 0.79, 7.4, null]}, "undoped_seebeck_coefficient_microvolt_per_K": {"600 K": -84, "900 K": -85}, "undoped_seebeck_coefficient_with_scattering_by_density_of_states_microvolt_per_K": {"600 K": -62, "900 K": -102}, "undoped_conductivity_over_relaxation_time_1e18_per_ohm_m_s": {"600 K": 0.001, "900 K": 0.03}, "undoped_carriers_of_each_sign_per_cm3": {"600 K": 6300000000000000.0, "900 K": 2.1e+17}, "fermi_level_above_the_conduction_band_bottom_eV": {"300 K": [-0.05, 0.01, 0.14, null], "600 K": [-0.17, -0.04, 0.13, null], "900 K": [-0.3, -0.12, 0.1, null]}, "conductivity_mass_in_electron_masses": {"300 K": [0.29, 0.3, 0.34, null], "600 K": [0.32, 0.33, 0.36, null], "900 K": [0.35, 0.35, 0.38, null]}, "seebeck_mass_in_electron_masses": {"300 K": [0.47, 0.48, 0.52, null], "600 K": [0.5, 0.51, 0.53, null], "900 K": [0.53, 0.53, 0.55, null]}, "highest_power_factor_over_relaxation_time_1e10_W_per_m_K2_s": {"300 K": 4.7, "600 K": 13, "900 K": 23}, "doping_at_that_power_factor_per_cm3": {"300 K": 3e+19, "600 K": 9e+19, "900 K": 2e+20}, "seebeck_coefficient_at_that_power_factor_microvolt_per_K": {"300 K": -134, "600 K": -135, "900 K": -129}, "gap_of_these_bands_eV": 0.86}, "ground_state": {"method": "r²SCAN+rVV10", "program": "dft", "energy_above_hull_meV_per_atom": 0, "magnetic_order": "none"}, "notes_on_the_results": {"notes": ["The bands are r²SCAN's, corrected by a fit to HSE06's own levels at 51 k-points. Near the edges the fit misses a point that is left out of it by about 3 meV, on average.", "The bands have a gap of 0.86 eV, against a gap of 0.50 eV in r²SCAN with spin–orbit coupling.", "Within 0.3 eV of their bottom, the conduction bands have minima at Γ (one valley, shared by 2 bands).", "The undoped crystal's own electrons and holes change the coefficient by 10 μV/K or more up to 10¹⁸ per cm³ at 900 K, and the second set's often at heavier doping and lower temperature too. Those values hang on the gap, and on giving electrons and holes the same relaxation time.", "The undoped values hang on the gap, and the coefficient above all on the assumption that electrons and holes have the same relaxation time. At 600 K they hold only for a perfect crystal, since a real one's defects can outnumber so few carriers. At 300 K the gap is too wide for the sums to give them.", "A null Seebeck coefficient at one doping is where the Fermi level would lie over 0.5 eV beyond the gap, which wasn't calculated.", "The remaining notes are on the crystal's structure and ground state.", "Learned potentials relaxed some other structures of this formula and put them higher, and DFT didn't calculate them, so one may still be lower."]}, "run_times": {"this_property": ["r²SCAN single point, 2 runs (5 atoms): 4 s (5×5×5 k-mesh) and 8 s (7×7×7 k-mesh) on 4 vCPUs (AMD EPYC).", "r²SCAN single point with band energies, 2 runs (5 atoms, 256 k-points): 6 s (bands at 2 k-points) and 10 s (bands at 44 k-points) on 4 vCPUs (AMD EPYC).", "r²SCAN+SOC single point with band energies, 5 runs (5 atoms, 128 k-points): from 12 s (bands at 3 k-points) to 18 s (bands at 33 k-points) on 4 vCPUs, summing to 74 s.", "Gaussian-process model of a hybrid's correction to the bands, 3 runs: 1 s each on 4 vCPUs (AMD EPYC), summing to 3 s.", "HSE06+SOC single point with band energies, 2 runs (5 atoms, 54 k-points, light settings): 63 s (bands at 15 k-points) and 85 s (bands at 28 k-points) on 16 vCPUs (AMD EPYC).", "BoltzTraP2, band interpolation and Boltzmann transport (5 atoms, 10 bands, 54 irreducible k-points): 7 s on 4 vCPUs (AMD EPYC).", "BoltzTraP2, band interpolation and search for valleys (5 atoms, 10 bands, 54 irreducible k-points): 5 s on 4 vCPUs (AMD EPYC).", "Together these used 47 vCPU-minutes."]}}